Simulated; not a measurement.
{"material": "Sm on BP(110)", "family": "semiconductors under one contact", "design": {"semiconductor": "BP", "face": "(110)", "contact": "Sm"}, "name": "Sm on BP(110)", "semiconductor": "BP", "semiconductor_face": "(110)", "contact": "Sm", "contact_structure": "double hcp", "contact_space_group": "P6_3/mmc", "spin": "none, so any magnetic order is left out", "terminating_element": null, "segregated_element": null, "method": "Periodic cells of alternating semiconductor and contact, each with two interfaces and its own orientation of the contact, which takes the strain. The learned potential PET-MAD chose each cell's endings and arrangement. Our DFT code then relaxed all but the semiconductor's middle in r²SCAN (PAW, 480 eV). A barrier joins r²SCAN's Fermi level to the bulk's HSE06 band edges through the electrostatic potential in that middle, with spin–orbit coupling in the valence edge. It and the interface energy are means of the cell's two interfaces. The interface energy is against the bulk semiconductor and the strained contact, whose strain energy is the learned potential's, at the chemical potentials given, which are in the middle of any range that is left free, and against the pure element for any added atoms. That with no reservoir has each cell at the potentials that favour it least, of those that the two crystals allow. A relaxation has settled once its forces are under 0.12 eV/Å and the next step promises under 0.03 eV, or once they are under 0.35 eV/Å and two steps have gained under 0.03 eV.", "check_against_measurements": {"summary": "The calculated electron barriers were compared with 84 published values, for cleanly laid metals and a few silicides on 16 semiconductors, and their difference between two semiconductors under one contact was 0.42 eV off (root mean square), or 0.38 eV without two partly finished cases. Diamond, SiC, GaN and ZnO were then set aside, as their barriers had been 0.6 to 1.2 eV off in separate checks of changing the contact, and on the other eleven it was 0.30 eV off, against 0.58 eV for predicting none, with barriers that were 0.16 eV too low on average, and nearly 0.4 eV on ZnS, ZnTe and CdTe. The difference between two contacts on one III–V crystal was worse than predicting none, and so was that between two nitrides or other such compounds on Si or Ge. On Ge, counting a later comparison, six of the seven contacts that were calculated under 0.35 eV measure 0.49 to 0.60. The ordered alloys, InAs, GaSb, AlSb, AlP, BP, BAs, BeTe, CdSe, the polar faces of CdS, compound contacts on any of these but Si and Ge, hole barriers, interface energies and the effect of changing the face are unchecked.", "properties": {"electron barrier": {"bar": "missed, with an error in a change of 0.42 eV, against a bar of 0.40 and 1.50 for predicting no change, once two partly finished cases are counted", "least_change_taken_as_resolved": "0.45 eV"}}, "failed": {"a barrier's change between two contacts on one III–V crystal": "an error in a change of 0.22 eV, against a bar of 0.40 and 0.17 for predicting no change", "a barrier's change between two nitrides or other such compounds on Si or Ge": "an error in a change of 0.36 eV, against a bar of 0.40 and 0.26 for predicting no change"}}, "known_limit": "Where our DFT code holds a lanthanide's 4f shell in the core, it uses pslibrary's PAW files with an added f projector. That projector was set by agreement with VASP, so a repeat in VASP isn't wholly independent.", "notes": ["the 4f electrons of Sm are held in the core, as for a trivalent atom", "every interface is clean and at 0 K; the search lets the outer 3 to 4 Å of each crystal mix, which for a reactive metal can take up most or all of the contact, as that may be only 11 Å thick", "the search is short and can miss the lowest arrangement, and the barriers have no image lowering or band bending", "the k-mesh is shifted to leave out the zone's centre, so states at a band's very edge aren't sampled; a negative barrier means that the Fermi level lies in the band, and its size is rough", "VASP supplied the band edges' small steps from the k-mesh to the true extrema, and the spin–orbit shift", "the learned potential was given Y in place of Sm"], "caution": "Some of these results are doubtful; see the notes after them.", "electron_barrier_eV": 1.4, "hole_barrier_eV": 0.54, "hse06_band_gap_eV": 1.95, "interface_energy_J_per_m2": -0.54, "interface_energy_with_no_reservoir_J_per_m2": -0.2, "values_are": "means over the cells", "cells_without_a_result": 0, "barrier_standard_error_eV": 0.14, "barrier_standard_error_is": "from the 0.14 eV by which such a contact's cells usually scatter", "chemical_potentials_against_the_elements_eV": {"B": -0.48, "P": -0.48, "Sm": 0.0}, "cells": [{"contact_face": "(0001)", "contact_strains_percent": [1.3, -0.7], "area_angstrom2": 58.1, "formula": "B53P58Sm40", "electron_barrier_eV": 1.4, "hole_barrier_eV": 0.54, "interface_energy_J_per_m2": -0.54, "k_mesh": [4, 4, 1], "largest_force_eV_per_angstrom": 0.063, "relaxation_settled": true, "thickest_mixed_layer_angstrom": 2.5, "contact_atoms": 40, "contact_atoms_over_3.6_angstrom_from_the_semiconductors": 24, "structure_from_the_learned_potential": {"lattice_angstrom": [[-6.409, 0.0, 0.0], [-3.205, -9.064, 0.0], [0.669, 1.007, 45.605]], "species": ["Sm", "Sm", "Sm", "Sm", "Sm", "P", "Sm", "Sm", "Sm", "Sm", "Sm", "P", "P", "B", "P", "B", "P", "P", "B", "B", "P", "B", "P", "B", "P", "B", "P", "P", "B", "B", "P", "P", "B", "B", "P", "B", "P", "B", "P", "B", "P", "B", "P", "B", "P", "B", "P", "B", "P", "B", "P", "B", "P", "B", "P", "B", "P", "B", "P", "B", "P", "B", "P", "B", "P", "B", "P", "B", "P", "B", "P", "B", "P", "B", "P", "B", "P", "B", "P", "B", "P", "B", "P", "B", "P", "B", "P", "B", "P", "B", "P", "B", "P", "B", "P", "B", "P", "B", "P", "P", "B", "P", "P", "B", "B", "P", "B", "B", "P", "P", "B", "B", "P", "B", "P", "B", "P", "P", "B", "P", "Sm", "Sm", "Sm", "Sm", "Sm", "P", "Sm", "Sm", "Sm", "Sm", "Sm", "Sm", "Sm", "Sm", "Sm", "Sm", "Sm", "Sm", "Sm", "Sm", "Sm", "Sm", "Sm", "Sm", "Sm", "Sm", "Sm", "Sm", "Sm", "Sm", "Sm"], "cartesian_positions_angstrom": [[-5.962, -1.149, -15.873], [-5.825, -4.809, -15.549], [-2.623, -6.419, -15.503], [-5.891, -8.39, -15.503], [-2.728, -2.847, -15.182], [-4.254, -0.896, -13.755], [-3.198, -8.397, -12.857], [-6.198, -2.766, -12.598], [-6.457, -6.658, -12.453], [-3.281, -5.121, -11.519], [-2.88, -1.074, -11.365], [-8.083, -7.9, -10.563], [-4.692, -7.764, -10.572], [-6.301, -4.515, -10.537], [-1.495, -3.373, -10.492], [-0.035, -0.041, -10.436], [-4.776, -3.249, -10.394], [-6.383, -5.65, -8.916], [-7.998, -6.808, -8.862], [-4.792, -6.791, -8.827], [-6.427, -1.11, -8.827], [-1.596, -2.278, -8.816], [-3.19, -5.68, -8.81], [-4.818, -2.231, -8.749], [-3.209, -1.14, -8.719], [-6.406, -4.55, -7.241], [-7.996, -7.928, -7.231], [-4.808, -7.924, -7.22], [-3.199, -4.532, -7.229], [-3.205, -9.048, -7.22], [-1.592, -3.414, -7.224], [-4.814, -3.412, -7.202], [-6.397, -9.052, -7.176], [-8.011, -6.797, -5.62], [-6.406, -1.127, -5.617], [-4.802, -6.792, -5.616], [-3.2, -1.136, -5.594], [-4.806, -2.269, -5.606], [-6.409, -5.668, -5.623], [-1.596, -2.27, -5.617], [-3.201, -5.656, -5.614], [-6.409, -4.532, -4.006], [-8.012, -7.931, -4.006], [-3.205, -4.532, -4.006], [-4.807, -7.931, -4.006], [-3.205, 0.0, -4.006], [-4.807, -3.399, -4.006], [0.0, 0.0, -4.006], [-1.602, -3.399, -4.006], [-4.807, -2.266, -2.403], [-6.409, -5.665, -2.403], [-1.602, -2.266, -2.403], [-3.205, -5.665, -2.403], [-4.807, -6.798, -2.403], [-3.205, -1.133, -2.403], [-8.012, -6.798, -2.403], [-6.409, -1.133, -2.403], [-3.205, 0.0, -0.801], [-4.807, -3.399, -0.801], [0.0, 0.0, -0.801], [-1.602, -3.399, -0.801], [-3.205, -4.532, -0.801], [-4.807, -7.931, -0.801], [-6.409, -4.532, -0.801], [-8.012, -7.931, -0.801], [-4.807, -6.798, 0.801], [-3.205, -1.133, 0.801], [-8.012, -6.798, 0.801], [-6.409, -1.133, 0.801], [-1.602, -2.266, 0.801], [-3.205, -5.665, 0.801], [-4.807, -2.266, 0.801], [-6.409, -5.665, 0.801], [-3.205, -4.532, 2.403], [-4.807, -7.931, 2.403], [-6.409, -4.532, 2.403], [-8.012, -7.931, 2.403], [0.0, 0.0, 2.403], [-1.602, -3.399, 2.403], [-3.205, 0.0, 2.403], [-4.807, -3.399, 2.403], [-1.602, -2.266, 4.006], [-3.205, -5.665, 4.006], [-4.807, -2.266, 4.006], [-6.409, -5.665, 4.006], [-8.012, -6.798, 4.006], [-6.409, -1.133, 4.006], [-4.807, -6.798, 4.006], [-3.205, -1.133, 4.006], [-0.002, -0.001, 5.61], [-1.605, -3.402, 5.602], [-3.208, -0.002, 5.614], [-4.809, -3.409, 5.618], [-6.414, -4.534, 5.613], [-8.013, -7.927, 5.624], [-3.204, -4.535, 5.612], [-4.809, -7.926, 5.607], [-4.809, -6.774, 7.196], [-6.415, -1.153, 7.2], [-3.212, -1.153, 7.212], [-1.607, -2.288, 7.206], [-6.408, -5.654, 7.228], [-3.21, -5.653, 7.228], [-4.815, -2.28, 7.228], [-8.014, -6.788, 7.236], [-4.814, -7.928, 8.744], [-3.229, -9.04, 8.751], [-6.398, -9.04, 8.772], [-1.604, -3.426, 8.823], [-8.025, -7.942, 8.844], [-6.423, -4.556, 8.866], [-3.204, -4.541, 8.856], [-4.812, -3.387, 8.909], [-1.582, -2.286, 10.323], [-6.461, -1.08, 10.407], [-4.799, -2.072, 10.415], [-3.126, -1.091, 10.441], [-6.514, -5.72, 10.486], [-8.057, -6.937, 10.497], [-3.161, -5.658, 10.49], [-4.77, -7.624, 11.464], [-4.911, -4.073, 12.034], [-4.801, -0.168, 12.528], [-8.05, -5.67, 12.745], [-1.532, -1.852, 12.764], [-3.064, -3.691, 13.982], [-0.874, -0.003, 15.483], [-4.245, -5.621, 15.473], [-4.241, -1.908, 15.637], [-7.313, -7.462, 15.693], [-7.307, -3.757, 15.702], [-5.216, -3.757, 18.519], [-2.029, -1.886, 18.478], [-5.277, -0.108, 18.521], [-5.256, -7.366, 18.478], [-2.066, -5.561, 18.489], [-4.163, -1.92, 21.37], [-0.959, -0.108, 21.368], [-7.374, -7.357, 21.37], [-4.162, -5.549, 21.372], [-7.376, -3.737, 21.352], [-5.235, -3.736, 24.294], [-2.035, -1.926, 24.274], [-5.243, -0.107, 24.314], [-5.24, -7.354, 24.274], [-2.031, -5.523, 24.296], [-6.397, -1.989, 27.177], [-3.046, -0.113, 27.158], [-3.125, -7.276, 27.157], [-6.321, -5.564, 27.221], [-3.133, -3.66, 27.285]]}, "structure_relaxed_in_r2scan": {"lattice_angstrom": [[-6.409, 0.0, 0.0], [-3.205, -9.064, 0.0], [0.663, 0.994, 45.894]], "species": ["Sm", "Sm", "Sm", "Sm", "Sm", "P", "Sm", "Sm", "Sm", "Sm", "Sm", "P", "P", "B", "P", "B", "P", "P", "B", "B", "P", "B", "P", "B", "P", "B", "P", "P", "B", "B", "P", "P", "B", "B", "P", "B", "P", "B", "P", "B", "P", "B", "P", "B", "P", "B", "P", "B", "P", "B", "P", "B", "P", "B", "P", "B", "P", "B", "P", "B", "P", "B", "P", "B", "P", "B", "P", "B", "P", "B", "P", "B", "P", "B", "P", "B", "P", "B", "P", "B", "P", "B", "P", "B", "P", "B", "P", "B", "P", "B", "P", "B", "P", "B", "P", "B", "P", "B", "P", "P", "B", "P", "P", "B", "B", "P", "B", "B", "P", "P", "B", "B", "P", "B", "P", "B", "P", "P", "B", "P", "Sm", "Sm", "Sm", "Sm", "Sm", "P", "Sm", "Sm", "Sm", "Sm", "Sm", "Sm", "Sm", "Sm", "Sm", "Sm", "Sm", "Sm", "Sm", "Sm", "Sm", "Sm", "Sm", "Sm", "Sm", "Sm", "Sm", "Sm", "Sm", "Sm", "Sm"], "cartesian_positions_angstrom": [[-5.979, -1.189, -15.98], [-5.908, -4.852, -15.703], [-2.696, -6.378, -15.632], [-5.963, -8.434, -15.528], [-2.775, -2.922, -15.235], [-4.298, -0.977, -13.781], [-3.104, -8.319, -12.909], [-6.248, -2.802, -12.618], [-6.451, -6.618, -12.428], [-3.368, -5.107, -11.575], [-2.836, -1.057, -11.381], [-8.072, -7.932, -10.542], [-4.693, -7.753, -10.575], [-6.242, -4.5, -10.518], [-1.529, -3.448, -10.469], [-0.048, -0.046, -10.459], [-4.737, -3.233, -10.359], [-6.371, -5.654, -8.893], [-7.98, -6.82, -8.863], [-4.786, -6.803, -8.815], [-6.436, -1.105, -8.831], [-1.603, -2.276, -8.836], [-3.182, -5.693, -8.827], [-4.817, -2.206, -8.739], [-3.22, -1.114, -8.701], [-6.411, -4.545, -7.241], [-7.994, -7.927, -7.226], [-4.808, -7.924, -7.21], [-3.201, -4.536, -7.237], [-3.207, -9.048, -7.218], [-1.603, -3.409, -7.227], [-4.816, -3.409, -7.203], [-6.395, -9.049, -7.154], [-8.013, -6.795, -5.618], [-6.406, -1.129, -5.616], [-4.803, -6.788, -5.613], [-3.203, -1.141, -5.588], [-4.809, -2.272, -5.604], [-6.411, -5.664, -5.62], [-1.598, -2.27, -5.617], [-3.202, -5.657, -5.616], [-6.409, -4.532, -4.006], [-8.012, -7.931, -4.006], [-3.205, -4.532, -4.006], [-4.807, -7.931, -4.006], [-3.205, 0.0, -4.006], [-4.807, -3.399, -4.006], [0.0, 0.0, -4.006], [-1.602, -3.399, -4.006], [-4.807, -2.266, -2.403], [-6.409, -5.665, -2.403], [-1.602, -2.266, -2.403], [-3.205, -5.665, -2.403], [-4.807, -6.798, -2.403], [-3.205, -1.133, -2.403], [-8.012, -6.798, -2.403], [-6.409, -1.133, -2.403], [-3.205, 0.0, -0.801], [-4.807, -3.399, -0.801], [0.0, 0.0, -0.801], [-1.602, -3.399, -0.801], [-3.205, -4.532, -0.801], [-4.807, -7.931, -0.801], [-6.409, -4.532, -0.801], [-8.012, -7.931, -0.801], [-4.807, -6.798, 0.801], [-3.205, -1.133, 0.801], [-8.012, -6.798, 0.801], [-6.409, -1.133, 0.801], [-1.602, -2.266, 0.801], [-3.205, -5.665, 0.801], [-4.807, -2.266, 0.801], [-6.409, -5.665, 0.801], [-3.205, -4.532, 2.403], [-4.807, -7.931, 2.403], [-6.409, -4.532, 2.403], [-8.012, -7.931, 2.403], [0.0, 0.0, 2.403], [-1.602, -3.399, 2.403], [-3.205, 0.0, 2.403], [-4.807, -3.399, 2.403], [-1.602, -2.266, 4.006], [-3.205, -5.665, 4.006], [-4.807, -2.266, 4.006], [-6.409, -5.665, 4.006], [-8.012, -6.798, 4.006], [-6.409, -1.133, 4.006], [-4.807, -6.798, 4.006], [-3.205, -1.133, 4.006], [0.004, 0.002, 5.601], [-1.6, -3.402, 5.597], [-3.204, -0.001, 5.605], [-4.806, -3.407, 5.613], [-6.411, -4.53, 5.609], [-8.008, -7.922, 5.62], [-3.199, -4.53, 5.608], [-4.804, -7.926, 5.604], [-4.802, -6.764, 7.186], [-6.408, -1.149, 7.186], [-3.202, -1.153, 7.193], [-1.597, -2.288, 7.198], [-6.396, -5.648, 7.22], [-3.204, -5.646, 7.219], [-4.807, -2.278, 7.221], [-8.005, -6.781, 7.235], [-4.81, -7.902, 8.742], [-3.23, -9.031, 8.725], [-6.377, -9.04, 8.739], [-1.582, -3.428, 8.814], [-8.01, -7.955, 8.819], [-6.4, -4.558, 8.873], [-3.19, -4.53, 8.854], [-4.798, -3.366, 8.894], [-1.56, -2.284, 10.315], [-6.44, -1.066, 10.348], [-4.783, -2.054, 10.421], [-3.1, -1.086, 10.372], [-6.472, -5.775, 10.456], [-8.039, -6.984, 10.507], [-3.117, -5.695, 10.439], [-4.667, -7.604, 11.523], [-4.823, -4.102, 11.94], [-4.724, -0.223, 12.514], [-7.973, -5.643, 12.804], [-1.444, -1.912, 12.786], [-3.113, -3.65, 14.032], [-1.005, -0.043, 15.539], [-4.306, -5.676, 15.48], [-4.311, -1.904, 15.805], [-7.405, -7.468, 15.754], [-7.362, -3.756, 15.868], [-5.189, -3.804, 18.631], [-2.052, -1.894, 18.585], [-5.357, -0.12, 18.64], [-5.319, -7.371, 18.521], [-2.118, -5.616, 18.583], [-4.15, -1.893, 21.493], [-0.954, -0.061, 21.51], [-7.343, -7.329, 21.513], [-4.161, -5.538, 21.53], [-7.375, -3.683, 21.463], [-5.254, -3.741, 24.398], [-2.07, -1.926, 24.394], [-5.274, -0.098, 24.471], [-5.27, -7.362, 24.407], [-2.046, -5.508, 24.383], [-6.463, -2.016, 27.299], [-3.073, -0.147, 27.309], [-3.218, -7.296, 27.306], [-6.421, -5.601, 27.335], [-3.206, -3.695, 27.383]]}}], "notes_on_the_results": {"notes": ["in cell 1 the two interfaces together are rich in the semiconductor's anions, as the search could choose among a face's endings and add atoms; a real contact with fewer to draw on could have another barrier", "in its cell the two crystals have mixed, so the interface isn't abrupt: the barrier there is that of the mixed layer found, and not of the contact's own crystal and face, and the interface energy includes the heat of that reaction, as far as this thin cell and short search let it go", "the search could add or remove atoms at the chemical potentials given, as if from a reservoir, and the interface energy includes what that gained; had the two crystals been their only source, with pure elements left over, the same cells would give −0.20 J/m², or less if those elements reacted in turn"]}, "run_times": ["structure search with the learned potential PET-MAD (151 atoms): 470 s on 16 vCPUs (Intel Xeon).", "r²SCAN relaxation in our DFT code (151 atoms): 381 s on 16 vCPUs (Intel Xeon).", "r²SCAN single point in our DFT code (151 atoms): 399 s on 16 vCPUs (AMD EPYC)."]}